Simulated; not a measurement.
{"formula": "Bi2CoSbO8", "space_group": "Cmmm", "property": "relaxed structure and formation energy", "method": {"name": "r²SCAN+U (U = 2.3 eV on Co)", "program": "dft", "known_error": "On oxides and halides with a U in our tests, it missed measured formation enthalpies by 0.03 eV per atom and volumes by 1% on average. Its competing phases and elements may have used any of our builds. Put on one zero, their energies agreed within 0.13 meV per atom in nine of ten, but about one magnetic run in fifty ended in another state."}, "notes": ["A learned potential took the relaxation's first steps, and DFT finished it. No distortion of lower symmetry was looked for, except any that an order of spins or orbitals brings, so the crystal may be unstable against one.", "The values with spin–orbit coupling rest on a further run, with no atom moved and the spins started along c. All the others leave it out. In our tests on four compounds of Pb, formation energies lay 0.12 eV per atom below measured enthalpies on average without the coupling, and 0.03 below with it.", "The hull is built from a list of measured and predicted phases of these elements, in the same method. Most of those were relaxed by a learned potential and then loosely by DFT, which in a few left the potential's cell as it was.", "The energies of the metals with a U, and of O₂, F₂ and Cl₂, each have a shift that is fitted to measured formation enthalpies.", "The states at the Fermi level are averaged over about 0.1 eV.", "A label such as O1 counts that element's sites, in the structure's order.", "Our list of phases has no other structure of this formula, so none was compared.", "r²SCAN+U can choose the wrong magnetic order, or give one to a crystal that really has none."], "caution": "Some of these results are doubtful; see the notes after them.", "values": {"formation_energy_eV_per_atom": -1.272, "energy_above_hull_meV_per_atom": 90, "band_gap_eV": 0.0, "states_at_fermi_level_per_eV_per_atom": 0.13, "unenhanced_sommerfeld_coefficient_mJ_per_K2_per_mol_of_atoms": 0.3, "density_g_per_cm3": 7.82, "volume_Å3_per_atom": 12.85, "magnetic_order": "antiferromagnetic", "kind_of_order_is_decided_in_this_method": false, "net_moment_μB_per_formula_unit": 0.0, "formation_energy_with_spin_orbit_eV_per_atom": -1.186, "band_gap_with_spin_orbit_eV": 0.0, "states_at_fermi_level_with_spin_orbit_per_eV_per_atom": 0.13, "dimensions_of_bonding": 3, "is_polar": false, "nearest_neighbours_Å": {"Co–O": 2.0, "Sb–O": 2.0, "Bi–O": 2.15}, "neighbours": {"Bi": "6 O (4 at 2.15 and 2 at 2.20 Å) [BiO₆ octahedron, angles 78 to 101°]", "Co": "6 O (2 at 2.00 and 4 at 2.18 Å) [CoO₆ octahedron, angles 70 to 110°]", "Sb": "6 O (4 at 2.00 and 2 at 2.01 Å) [SbO₆ octahedron, angles 78 to 102°]", "O1": "1 Co at 2.00 Å and 2 Bi at 2.15 Å", "O2": "1 Sb at 2.01 Å and 2 Bi at 2.20 Å", "O3": "1 Sb at 2.00 Å, 1 Bi at 2.15 Å and 1 Co at 2.18 Å"}, "shortest_distances_of_other_pairs_Å": {"Bi–Bi": 3.27, "Co–Sb": 3.34, "Bi–Co": 3.77, "Bi–Sb": 3.8}, "lowest_mixture_of_other_formulas": [{"formula": "BiSbO4", "space_group": "C2/c", "share_of_atoms": 0.5, "formation_energy_eV_per_atom": -1.614, "structure_is_from": "the Materials Project"}, {"formula": "BiO2", "space_group": "C2/c", "share_of_atoms": 0.25, "formation_energy_eV_per_atom": -1.199, "structure_is_from": "the Materials Project"}, {"formula": "Co3O4", "space_group": "Fd-3m", "share_of_atoms": 0.194, "formation_energy_eV_per_atom": -1.309, "structure_is_from": "the Materials Project"}, {"formula": "O2", "share_of_atoms": 0.056}], "energy_above_that_mixture_meV_per_atom": 90}, "structure": {"cell": {"a": 6.785, "b": 6.803, "c": 6.682}, "sites": [["Bi", "4k", 0, 0, 0.2446], ["Co", "2b", 0.5, 0, 0], ["Sb", "2c", 0.5, 0, 0.5], ["O", "4g", 0.205, 0, 0], ["O", "4h", 0.2042, 0, 0.5], ["O", "8n", 0, 0.3157, 0.2668]], "relaxed_in": "r²SCAN+U (U = 2.3 eV on Co)", "before_relaxation": {"source": "a calculated one from the Alexandria database", "space_group": "Cmmm", "cell": {"a": 6.878, "b": 6.908, "c": 6.748}, "sites": [["Bi", "4k", 0, 0, 0.2442], ["Co", "2b", 0.5, 0, 0], ["Sb", "2c", 0.5, 0, 0.5], ["O", "4g", 0.209, 0, 0], ["O", "4h", 0.2046, 0, 0.5], ["O", "8n", 0, 0.3177, 0.2641]]}}, "notes_on_the_results": {"notes": ["Through its 6 O, Bi shares edges with 2 Bi, and corners with 4 Co and 4 Sb. Through its 6 O, Co shares edges with 2 Sb, and corners with 8 Bi. Through its 6 O, Sb shares edges with 2 Co, and corners with 8 Bi.", "The formation energy is relative to rhombohedral Bi, Co's fitted energy, rhombohedral Sb and O₂'s fitted energy.", "The magnetic order is undecided, since the lowest states are too close to rank with confidence.", "Occupations of the d shells' natural orbitals, out of 1 for each spin, with U = 2.3 eV on Co: Co, majority 1.00, 0.99 × 3, 0.97 and minority 0.98, 0.96, 0.14, 0.10, 0.05.", "The electrons with a U may settle in several states, and this is the lowest that a search found in this cell.", "The crystal comes out as a metal with its U, which suits insulators: a U favours moments, and an order of charges or orbitals that would open a gap can be missed."]}, "run_times": {"relaxation_and_ground_state": ["The learned potential PET-OMat, first guess at the structure, which DFT may not use (12 atoms): 8 s on 4 vCPUs (AMD EPYC).", "r²SCAN+U single point, 11 runs: from 9 s (12 atoms, 192 k-points, light settings) to 26 s (12 atoms, 576 k-points) on 4 vCPUs (AMD EPYC), summing to 2.8 min.", "r²SCAN+U single point, 8 runs (spin-polarised): from 10 s (24 atoms, 96 k-points, light settings) to 24 s (24 atoms, 288 k-points) on 16 vCPUs (AMD EPYC), summing to 2.1 min.", "r²SCAN+U search for the lowest filling of the orbitals, 2 runs (spin-polarised, light settings): 17 s (24 atoms, 16 k-points) and 21 s (12 atoms, 3×3×3 k-mesh) on 4 vCPUs (AMD EPYC).", "r²SCAN+U relaxation, 2 runs (12 atoms, 256 k-points, 7 steps): 15 s and 18 s (spin-polarised) on 16 vCPUs (AMD EPYC).", "r²SCAN+U single point with band energies (24 atoms, 288 k-points, bands at 166 k-points, spin-polarised): 66 s on 16 vCPUs (AMD EPYC).", "r²SCAN+U single point with density of states (24 atoms, 72 k-points, 576-point k-mesh for the density of states, spin-polarised): 25 s on 16 vCPUs (AMD EPYC).", "r²SCAN+U+SOC single point with density of states (24 atoms, 72 k-points, 576-point k-mesh for the density of states): 1.8 min on 16 vCPUs (AMD EPYC).", "Together these used 1.8 vCPU-hours."]}}